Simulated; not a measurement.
{"formula": "Gd2YNiPt2Sn3", "space_group": "Amm2", "property": "Bader charges", "method": {"name": "r²SCAN, with Bader's analysis of the density", "program": "our DFT code", "known_error": "In our tests on over 100 crystals, our DFT code's and VASP's mean charges of an element differed by 0.01 e in the median, and by about 0.3 e at most, in perchlorates, where our DFT code's match a calculation with all the electrons."}, "notes": ["A Bader charge is not an oxidation state: in a salt it's usually smaller, and in an alloy it also counts how the atoms share the space.", "Our own script averages the atoms' charges, and gives any maximum of the density on a bond between two like atoms of a non-metal or metalloid to those atoms.", "Electrons between the atoms, as in an electride, count as an atom's unless the density has a maximum there.", "The values leave out spin–orbit coupling.", "The remaining notes are on the crystal's structure and ground state.", "r²SCAN can choose the wrong magnetic order in a metal."], "caution": "The crystal's structure or ground state is in some doubt; see the notes after the results.", "values": {"mean_charges_e": {"Gd": 1.58, "Y": 1.73, "Ni": -0.74, "Pt": -1.75, "Sn": -0.22}, "mean_basin_volumes_Å3": {"Gd": 17.1, "Y": 15.1, "Ni": 16.3, "Pt": 27.4, "Sn": 23.6}}, "structure": {"cell": {"a": 3.943, "b": 12.952, "c": 7.482}, "sites": [["Gd", "4d", 0, 0.2035, 0], ["Y", "2a", 0, 0, 0.3906], ["Ni", "2a", 0, 0, 0.7956], ["Pt", "4e", 0.5, 0.1658, 0.2967], ["Sn", "2b", 0.5, 0, 0.043], ["Sn", "4e", 0.5, 0.1229, 0.6728]], "relaxed_in": "r²SCAN", "starting_structure": "a calculated one from the Open Quantum Materials Database"}, "ground_state": {"method": "r²SCAN", "program": "our DFT code", "energy_above_hull_meV_per_atom": 1, "magnetic_order": "antiferromagnetic", "kind_of_order_is_decided_in_this_method": false}, "notes_on_the_results": {"notes": ["The remaining notes are on the crystal's structure and ground state.", "The magnetic order is undecided, since the lowest states are too close to rank with confidence."]}, "run_times": {"this_property": ["Our DFT code, r²SCAN single point with Bader charges (18 atoms, 256 k-points, spin-polarised): 71 s on 16 vCPUs (AMD EPYC)."]}}